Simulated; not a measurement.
{"series": "interstitial O in a stack of SiO₂ on the polar faces of Al₀.₂₅Ga₀.₇₅N, by its depth at interface 2, the N face, (000-1), of Al₀.₂₅Ga₀.₇₅N under SiO₂", "what_changes": "its depth, and with it the local bonds and strain, and the potential of any built-in field, which in a glass is an accident of this small cell", "about": "These values are gathered from the members' own records, and the series may have further members that aren't given here. A pair of members is compared in the methods that have both. The methods disagree on it if two put it in opposite orders, each by more than any stated margin, and it's otherwise too close to tell if one is within that margin. Signs are counted likewise. A percentage is null where the mean size is within the margin. Agreement between methods doesn't show that they're right.", "quantities": [{"quantity": "the formation energy of charge 0, in eV, with atoms exchanged with their elements"}, {"quantity": "the level +1/0, in eV over the valence edge of Al₀.₂₅Ga₀.₇₅N", "methods_and_checks": ["Plane-wave PAW DFT, with waves that fade out about a cutoff of 510 eV and end at 561, the one k-point (¼, ¼, ¼) and 0.01 eV of Gaussian smearing. The meta-GGA r²SCAN and the screened hybrid HSE06 each relaxed all the atoms, at a fixed lattice. Each cell is a periodic stack of 200 to 350 atoms or so, and a charge's images are corrected for in a model of layered dielectrics. Each charge has the lowest form that a search found near that site with the charge kept at the defect. Where a level lies outside the stack's gap, one of its charges is only metastable, and may lie several eV over a form that gives its carrier to the bands. A layer's band edges are calculated apart, in the same functional on a k-mesh, and lined up by the potential at its inner atoms. They are the bulk material's, and lack a thin layer's confinement, though a monolayer's are those of the lone sheet. A crystal's have r²SCAN's shift from spin–orbit coupling, which nothing else has, and a glass's lie in the tails of its bands. Against 10 measured levels of dangling bonds at Si and SiC under SiO₂, HSE06 was 0.58 eV off on average (28% of the gap). That failed our check, as it did no better between like cases than predicting no change. On Si its +1/0 levels were on average 0.31 eV too low (28%), and its 0/−1 levels 0.13 eV too high (12%). On SiC those of a C adatom over a second-layer C, which may not be the measured centre, were 2.01 eV too high (62%). On the hollow site, which was tried afterwards, its +1/0 level was 0.43 eV too low (13%), and its 0/−1 level 0.92 eV too high (28%). Against 46 measured levels of main-group defects in bulk crystals, placed in the middle of such stacks' channels, HSE06 gave a value for 43, and was 0.13 eV off on average (7% of the gap). That missed our marks, but beat predicting no change between like cases. Against 24 measured levels of transition metals placed likewise, HSE06 was 0.18 eV off on average (13% of the gap). That passed our check. Against 9 measured levels in insulators, which are less surely assigned, HSE06 gave a value for 7, and was 0.54 eV off on average (8% of the insulator's calculated gap), mostly too low. That missed our marks, but beat predicting no change between like cases. Against 36 measured valence offsets at insulators, HSE06 was 0.73 eV off on average (36% of their size), mostly too low. That missed our marks, but beat predicting no change between like cases. HSE06's isotropic hyperfine couplings were a median of 22% from 9 measured ones. That missed our marks, but beat predicting no change between like cases."], "members": [{"member": "in charge +1, 5.3 Å into the amorphous SiO₂ from interface 2, the N face, (000-1), of Al₀.₂₅Ga₀.₇₅N under SiO₂; in charge 0, 5.7 Å into the amorphous SiO₂ from interface 2, the N face, (000-1), of Al₀.₂₅Ga₀.₇₅N under SiO₂ (started beside O231)", "note": "In HSE06 these atoms have left their sites in the clean stack, by up to 2.0 Å: in charge −2, Ga169. The energies and levels of such a charge include that rearrangement. In HSE06's charge −2 the added atom has pushed one of the stack's own over 2 Å away. The place given is the added atom's, and the trap may lie several Å from it. A cell of twice the area moves HSE06's energy of charge −2 by +0.41 eV, so the values aren't converged to better than that.", "HSE06": 0.4, "HISS": 0.75, "TASK": -0.25, "r²SCAN": -0.11}, {"member": "in charge +1, 0.5 Å into the amorphous SiO₂ from interface 2, the N face, (000-1), of Al₀.₂₅Ga₀.₇₅N under SiO₂; in charge 0, 0.5 Å into the amorphous SiO₂ from interface 2, the N face, (000-1), of Al₀.₂₅Ga₀.₇₅N under SiO₂ (started beside O160)", "note": "In HSE06 these atoms have left their sites in the clean stack, by up to 1.7 Å: in charge +2 and −2, Ga157. The energies and levels of such a charge include that rearrangement. In HSE06's charge +2, +1 and 0 the added atom has displaced one of the stack's own, which leaves O160 as the interstitial. The place given is that one's, but the near atoms are centred on the added atom.", "HSE06": 0.93, "HISS": 1.23, "TASK": 0.45, "r²SCAN": 0.4}, {"member": "in charge +1, 0.5 Å into the amorphous SiO₂ from interface 2, the N face, (000-1), of Al₀.₂₅Ga₀.₇₅N under SiO₂; in charge 0, 0.4 Å into the amorphous SiO₂ from interface 2, the N face, (000-1), of Al₀.₂₅Ga₀.₇₅N under SiO₂ (started beside N11)", "note": "In HSE06 these atoms have left their sites in the clean stack, by up to 1.9 Å: in charge +1, Ga157. The energies and levels of such a charge include that rearrangement. A cell of twice the area moves HSE06's energy of charge −2 by +0.15 eV, so the values aren't converged to better than that.", "HSE06": 0.79, "HISS": 0.99, "TASK": 1.25, "r²SCAN": 0.39}, {"member": "in charge +1, 0.3 Å into the amorphous SiO₂ from interface 2, the N face, (000-1), of Al₀.₂₅Ga₀.₇₅N under SiO₂; in charge 0, 0.3 Å into the amorphous SiO₂ from interface 2, the N face, (000-1), of Al₀.₂₅Ga₀.₇₅N under SiO₂ (started beside O246)", "note": "In HSE06's charge +2, +1 and 0 the added atom has displaced one of the stack's own, which leaves O170 as the interstitial. The place given is that one's, but the near atoms are centred on the added atom.", "HSE06": 0.09, "HISS": 0.27, "TASK": -0.44}, {"member": "in charge +1, 3.6 Å into the Al₀.₂₅Ga₀.₇₅N from interface 2, the N face, (000-1), of Al₀.₂₅Ga₀.₇₅N under SiO₂; in charge 0, 2.4 Å into the Al₀.₂₅Ga₀.₇₅N from interface 2, the N face, (000-1), of Al₀.₂₅Ga₀.₇₅N under SiO₂ (started beside N39)", "note": "In HSE06 these two charges are never the lowest together. In HSE06 these atoms have left their sites in the clean stack, by up to 2.9 Å: in charge +2 and +1, N39. The energies and levels of such a charge include that rearrangement. In HSE06's charge −2 the stack has rebonded well beyond the defect, and an atom over 5 Å away has moved by over 1 Å. Its energy and levels include that rearrangement. In HSE06's charge +2 and +1 the added atom has pushed one of the stack's own over 2 Å away. The place given is the added atom's, and the trap may lie several Å from it. A cell of twice the area moves HSE06's energy of charge −2 by +0.35 eV, so the values aren't converged to better than that. In HSE06 the far atoms' potential fits the model of charge −2 poorly, so its correction is less sure.", "HSE06": 1.45, "HISS": 1.85, "r²SCAN": 0.91}, {"member": "in charge +1, 5.7 Å into the Al₀.₂₅Ga₀.₇₅N from interface 2, the N face, (000-1), of Al₀.₂₅Ga₀.₇₅N under SiO₂; in charge 0, 5.1 Å into the Al₀.₂₅Ga₀.₇₅N from interface 2, the N face, (000-1), of Al₀.₂₅Ga₀.₇₅N under SiO₂ (started beside N71)", "note": "In HSE06 these atoms have left their sites in the clean stack, by up to 3.0 Å: in charge +2 and +1, N65. The energies and levels of such a charge include that rearrangement. In HSE06's charge +2 and +1 the added atom has pushed one of the stack's own over 2 Å away. The place given is the added atom's, and the trap may lie several Å from it. A cell of twice the area moves HSE06's energy of charge −2 by +0.16 eV, so the values aren't converged to better than that.", "HSE06": 1.6, "HISS": 2.03, "TASK": 1.09, "r²SCAN": 1.07}]}, {"quantity": "the formation energy of charge +1, in eV, with atoms exchanged with their elements and the Fermi level at the valence edge of Al₀.₂₅Ga₀.₇₅N"}, {"quantity": "the level 0/−2, in eV over the valence edge of Al₀.₂₅Ga₀.₇₅N", "methods_and_checks": ["Plane-wave PAW DFT, with waves that fade out about a cutoff of 510 eV and end at 561, the one k-point (¼, ¼, ¼) and 0.01 eV of Gaussian smearing. The meta-GGA r²SCAN and the screened hybrid HSE06 each relaxed all the atoms, at a fixed lattice. Each cell is a periodic stack of 200 to 350 atoms or so, and a charge's images are corrected for in a model of layered dielectrics. Each charge has the lowest form that a search found near that site with the charge kept at the defect. Where a level lies outside the stack's gap, one of its charges is only metastable, and may lie several eV over a form that gives its carrier to the bands. A layer's band edges are calculated apart, in the same functional on a k-mesh, and lined up by the potential at its inner atoms. They are the bulk material's, and lack a thin layer's confinement, though a monolayer's are those of the lone sheet. A crystal's have r²SCAN's shift from spin–orbit coupling, which nothing else has, and a glass's lie in the tails of its bands. Against 10 measured levels of dangling bonds at Si and SiC under SiO₂, HSE06 was 0.58 eV off on average (28% of the gap). That failed our check, as it did no better between like cases than predicting no change. On Si its +1/0 levels were on average 0.31 eV too low (28%), and its 0/−1 levels 0.13 eV too high (12%). On SiC those of a C adatom over a second-layer C, which may not be the measured centre, were 2.01 eV too high (62%). On the hollow site, which was tried afterwards, its +1/0 level was 0.43 eV too low (13%), and its 0/−1 level 0.92 eV too high (28%). Against 46 measured levels of main-group defects in bulk crystals, placed in the middle of such stacks' channels, HSE06 gave a value for 43, and was 0.13 eV off on average (7% of the gap). That missed our marks, but beat predicting no change between like cases. Against 24 measured levels of transition metals placed likewise, HSE06 was 0.18 eV off on average (13% of the gap). That passed our check. Against 9 measured levels in insulators, which are less surely assigned, HSE06 gave a value for 7, and was 0.54 eV off on average (8% of the insulator's calculated gap), mostly too low. That missed our marks, but beat predicting no change between like cases. Against 36 measured valence offsets at insulators, HSE06 was 0.73 eV off on average (36% of their size), mostly too low. That missed our marks, but beat predicting no change between like cases. HSE06's isotropic hyperfine couplings were a median of 22% from 9 measured ones. That missed our marks, but beat predicting no change between like cases."], "members": [{"member": "in charge 0, 5.7 Å into the amorphous SiO₂ from interface 2, the N face, (000-1), of Al₀.₂₅Ga₀.₇₅N under SiO₂; in charge −2, 4.3 Å into the amorphous SiO₂ from interface 2, the N face, (000-1), of Al₀.₂₅Ga₀.₇₅N under SiO₂ (started beside O231)", "note": "In HSE06 these atoms have left their sites in the clean stack, by up to 2.0 Å: in charge −2, Ga169. The energies and levels of such a charge include that rearrangement. In HSE06's charge −2 the added atom has pushed one of the stack's own over 2 Å away. The place given is the added atom's, and the trap may lie several Å from it. A cell of twice the area moves HSE06's energy of charge −2 by +0.41 eV, so the values aren't converged to better than that.", "HSE06": 2.42, "HISS": 2.81, "TASK": 1.77, "r²SCAN": 1.83}, {"member": "in charge 0, 0.5 Å into the amorphous SiO₂ from interface 2, the N face, (000-1), of Al₀.₂₅Ga₀.₇₅N under SiO₂; in charge −2, 3.4 Å into the amorphous SiO₂ from interface 2, the N face, (000-1), of Al₀.₂₅Ga₀.₇₅N under SiO₂ (started beside O249)", "note": "In HSE06's charge 0 the added atom has displaced one of the stack's own, which leaves O249 as the interstitial. A cell of twice the area moves HSE06's energy of charge −2 by +0.47 eV, so the values aren't converged to better than that. In HSE06 the far atoms' potential fits the model of charge −2 poorly, so its correction is less sure.", "HSE06": 2.61, "HISS": 3.03, "TASK": 1.62, "r²SCAN": 1.93}, {"member": "in charge 0, 0.5 Å into the amorphous SiO₂ from interface 2, the N face, (000-1), of Al₀.₂₅Ga₀.₇₅N under SiO₂; in charge −2, 3.4 Å into the amorphous SiO₂ from interface 2, the N face, (000-1), of Al₀.₂₅Ga₀.₇₅N under SiO₂ (started beside O160)", "note": "In HSE06 these atoms have left their sites in the clean stack, by up to 1.7 Å: in charge +2 and −2, Ga157. The energies and levels of such a charge include that rearrangement. In HSE06's charge +2, +1 and 0 the added atom has displaced one of the stack's own, which leaves O160 as the interstitial. The place given is that one's, but the near atoms are centred on the added atom.", "HSE06": 2.56, "HISS": 2.93, "TASK": 1.65, "r²SCAN": 1.91}, {"member": "in charge 0, 0.3 Å into the amorphous SiO₂ from interface 2, the N face, (000-1), of Al₀.₂₅Ga₀.₇₅N under SiO₂; in charge −2, 3.4 Å into the amorphous SiO₂ from interface 2, the N face, (000-1), of Al₀.₂₅Ga₀.₇₅N under SiO₂ (started beside O246)", "note": "In HSE06's charge +2, +1 and 0 the added atom has displaced one of the stack's own, which leaves O170 as the interstitial. The place given is that one's, but the near atoms are centred on the added atom.", "HSE06": 2.34, "HISS": 2.66, "TASK": 1.49, "r²SCAN": 1.68}, {"member": "in charge 0, 0.4 Å into the amorphous SiO₂ from interface 2, the N face, (000-1), of Al₀.₂₅Ga₀.₇₅N under SiO₂; in charge −2, 0.5 Å into the amorphous SiO₂ from interface 2, the N face, (000-1), of Al₀.₂₅Ga₀.₇₅N under SiO₂ (started beside N11)", "note": "In HSE06 these atoms have left their sites in the clean stack, by up to 1.9 Å: in charge +1, Ga157. The energies and levels of such a charge include that rearrangement. A cell of twice the area moves HSE06's energy of charge −2 by +0.15 eV, so the values aren't converged to better than that.", "HSE06": 3.1, "HISS": 3.56, "TASK": 2.21, "r²SCAN": 2.46}, {"member": "in charge 0, 2.4 Å into the Al₀.₂₅Ga₀.₇₅N from interface 2, the N face, (000-1), of Al₀.₂₅Ga₀.₇₅N under SiO₂; in charge −2, 2.1 Å into the Al₀.₂₅Ga₀.₇₅N from interface 2, the N face, (000-1), of Al₀.₂₅Ga₀.₇₅N under SiO₂ (started beside N39)", "note": "In HSE06 these atoms have left their sites in the clean stack, by up to 2.9 Å: in charge +2 and +1, N39. The energies and levels of such a charge include that rearrangement. In HSE06's charge −2 the stack has rebonded well beyond the defect, and an atom over 5 Å away has moved by over 1 Å. Its energy and levels include that rearrangement. In HSE06's charge +2 and +1 the added atom has pushed one of the stack's own over 2 Å away. The place given is the added atom's, and the trap may lie several Å from it. A cell of twice the area moves HSE06's energy of charge −2 by +0.35 eV, so the values aren't converged to better than that. In HSE06 the far atoms' potential fits the model of charge −2 poorly, so its correction is less sure.", "HSE06": 2.46, "HISS": 2.83, "TASK": 1.75, "r²SCAN": 1.83}, {"member": "in charge 0, 5.1 Å into the Al₀.₂₅Ga₀.₇₅N from interface 2, the N face, (000-1), of Al₀.₂₅Ga₀.₇₅N under SiO₂; in charge −2, 4.6 Å into the Al₀.₂₅Ga₀.₇₅N from interface 2, the N face, (000-1), of Al₀.₂₅Ga₀.₇₅N under SiO₂ (started beside N71)", "note": "In HSE06 these atoms have left their sites in the clean stack, by up to 3.0 Å: in charge +2 and +1, N65. The energies and levels of such a charge include that rearrangement. In HSE06's charge +2 and +1 the added atom has pushed one of the stack's own over 2 Å away. The place given is the added atom's, and the trap may lie several Å from it. A cell of twice the area moves HSE06's energy of charge −2 by +0.16 eV, so the values aren't converged to better than that.", "HSE06": 2.69, "HISS": 3.09, "TASK": 2.17, "r²SCAN": 2.08}], "agreement": {"margin": 0.05, "HISS against HSE06": {"on_each_member's_sign": {"agree": 7, "disagree": 0}, "on_each_pair's_order": {"agree": 19, "disagree": 0, "too_close_to_tell": 2}, "mean_difference": 0.39, "mean_absolute_difference_as_percent_of_the_mean_size": 15.0, "mean_absolute_difference_in_changes_between_members_as_percent_of_their_mean_size": 18.5}, "TASK against HSE06": {"on_each_member's_sign": {"agree": 7, "disagree": 0}, "on_each_pair's_order": {"agree": 14, "disagree": 4, "too_close_to_tell": 3}, "mean_difference": -0.789, "mean_absolute_difference_as_percent_of_the_mean_size": 30.4, "mean_absolute_difference_in_changes_between_members_as_percent_of_their_mean_size": 71.0}, "r²SCAN against HSE06": {"on_each_member's_sign": {"agree": 7, "disagree": 0}, "on_each_pair's_order": {"agree": 19, "disagree": 0, "too_close_to_tell": 2}, "mean_difference": -0.637, "mean_absolute_difference_as_percent_of_the_mean_size": 24.5, "mean_absolute_difference_in_changes_between_members_as_percent_of_their_mean_size": 13.1}}}, {"quantity": "the formation energy of charge −2, in eV, with atoms exchanged with their elements and the Fermi level at the valence edge of Al₀.₂₅Ga₀.₇₅N"}, {"quantity": "the formation energy of charge −1, in eV, with atoms exchanged with their elements and the Fermi level at the valence edge of Al₀.₂₅Ga₀.₇₅N"}, {"quantity": "the level −1/−2, in eV over the valence edge of Al₀.₂₅Ga₀.₇₅N", "methods_and_checks": ["Plane-wave PAW DFT, with waves that fade out about a cutoff of 510 eV and end at 561, the one k-point (¼, ¼, ¼) and 0.01 eV of Gaussian smearing. The meta-GGA r²SCAN and the screened hybrid HSE06 each relaxed all the atoms, at a fixed lattice. Each cell is a periodic stack of 200 to 350 atoms or so, and a charge's images are corrected for in a model of layered dielectrics. Each charge has the lowest form that a search found near that site with the charge kept at the defect. Where a level lies outside the stack's gap, one of its charges is only metastable, and may lie several eV over a form that gives its carrier to the bands. A layer's band edges are calculated apart, in the same functional on a k-mesh, and lined up by the potential at its inner atoms. They are the bulk material's, and lack a thin layer's confinement, though a monolayer's are those of the lone sheet. A crystal's have r²SCAN's shift from spin–orbit coupling, which nothing else has, and a glass's lie in the tails of its bands. Against 10 measured levels of dangling bonds at Si and SiC under SiO₂, HSE06 was 0.58 eV off on average (28% of the gap). That failed our check, as it did no better between like cases than predicting no change. On Si its +1/0 levels were on average 0.31 eV too low (28%), and its 0/−1 levels 0.13 eV too high (12%). On SiC those of a C adatom over a second-layer C, which may not be the measured centre, were 2.01 eV too high (62%). On the hollow site, which was tried afterwards, its +1/0 level was 0.43 eV too low (13%), and its 0/−1 level 0.92 eV too high (28%). Against 46 measured levels of main-group defects in bulk crystals, placed in the middle of such stacks' channels, HSE06 gave a value for 43, and was 0.13 eV off on average (7% of the gap). That missed our marks, but beat predicting no change between like cases. Against 24 measured levels of transition metals placed likewise, HSE06 was 0.18 eV off on average (13% of the gap). That passed our check. Against 9 measured levels in insulators, which are less surely assigned, HSE06 gave a value for 7, and was 0.54 eV off on average (8% of the insulator's calculated gap), mostly too low. That missed our marks, but beat predicting no change between like cases. Against 36 measured valence offsets at insulators, HSE06 was 0.73 eV off on average (36% of their size), mostly too low. That missed our marks, but beat predicting no change between like cases. HSE06's isotropic hyperfine couplings were a median of 22% from 9 measured ones. That missed our marks, but beat predicting no change between like cases."], "members": [{"member": "in charge −1, 3.6 Å into the amorphous SiO₂ from interface 2, the N face, (000-1), of Al₀.₂₅Ga₀.₇₅N under SiO₂; in charge −2, 3.4 Å into the amorphous SiO₂ from interface 2, the N face, (000-1), of Al₀.₂₅Ga₀.₇₅N under SiO₂ (started beside O160)", "note": "In HSE06 these two charges are never the lowest together. In HSE06 these atoms have left their sites in the clean stack, by up to 1.7 Å: in charge +2 and −2, Ga157. The energies and levels of such a charge include that rearrangement. In HSE06's charge +2, +1 and 0 the added atom has displaced one of the stack's own, which leaves O160 as the interstitial. The place given is that one's, but the near atoms are centred on the added atom.", "HSE06": 1.41, "HISS": 1.81, "TASK": 0.58, "r²SCAN": 0.8}, {"member": "in charge −1, 3.6 Å into the amorphous SiO₂ from interface 2, the N face, (000-1), of Al₀.₂₅Ga₀.₇₅N under SiO₂; in charge −2, 3.4 Å into the amorphous SiO₂ from interface 2, the N face, (000-1), of Al₀.₂₅Ga₀.₇₅N under SiO₂ (started beside O246)", "note": "In HSE06 these two charges are never the lowest together. In HSE06's charge +2, +1 and 0 the added atom has displaced one of the stack's own, which leaves O170 as the interstitial. The place given is that one's, but the near atoms are centred on the added atom.", "HSE06": 1.41, "HISS": 1.81, "TASK": 0.57, "r²SCAN": 0.8}, {"member": "in charge −1, 0.4 Å into the amorphous SiO₂ from interface 2, the N face, (000-1), of Al₀.₂₅Ga₀.₇₅N under SiO₂; in charge −2, 0.5 Å into the amorphous SiO₂ from interface 2, the N face, (000-1), of Al₀.₂₅Ga₀.₇₅N under SiO₂ (started beside N11)", "note": "In HSE06 these two charges are never the lowest together. In HSE06 these atoms have left their sites in the clean stack, by up to 1.9 Å: in charge +1, Ga157. The energies and levels of such a charge include that rearrangement. A cell of twice the area moves HSE06's energy of charge −2 by +0.15 eV, so the values aren't converged to better than that.", "HSE06": 2.6, "HISS": 3.03, "TASK": 1.61, "r²SCAN": 2.18}, {"member": "in charge −1, 1.7 Å into the Al₀.₂₅Ga₀.₇₅N from interface 2, the N face, (000-1), of Al₀.₂₅Ga₀.₇₅N under SiO₂; in charge −2, 2.1 Å into the Al₀.₂₅Ga₀.₇₅N from interface 2, the N face, (000-1), of Al₀.₂₅Ga₀.₇₅N under SiO₂ (started beside N39)", "note": "In HSE06 these two charges are never the lowest together. In HSE06 these atoms have left their sites in the clean stack, by up to 2.9 Å: in charge +2 and +1, N39. The energies and levels of such a charge include that rearrangement. In HSE06's charge −2 the stack has rebonded well beyond the defect, and an atom over 5 Å away has moved by over 1 Å. Its energy and levels include that rearrangement. In HSE06's charge +2 and +1 the added atom has pushed one of the stack's own over 2 Å away. The place given is the added atom's, and the trap may lie several Å from it. A cell of twice the area moves HSE06's energy of charge −2 by +0.35 eV, so the values aren't converged to better than that. In HSE06 the far atoms' potential fits the model of charge −2 poorly, so its correction is less sure.", "HSE06": 1.93, "HISS": 2.33, "TASK": 1.21, "r²SCAN": 1.47}, {"member": "in charge −1, 4.3 Å into the Al₀.₂₅Ga₀.₇₅N from interface 2, the N face, (000-1), of Al₀.₂₅Ga₀.₇₅N under SiO₂; in charge −2, 4.6 Å into the Al₀.₂₅Ga₀.₇₅N from interface 2, the N face, (000-1), of Al₀.₂₅Ga₀.₇₅N under SiO₂ (started beside N71)", "note": "In HSE06 these two charges are never the lowest together. In HSE06 these atoms have left their sites in the clean stack, by up to 3.0 Å: in charge +2 and +1, N65. The energies and levels of such a charge include that rearrangement. In HSE06's charge +2 and +1 the added atom has pushed one of the stack's own over 2 Å away. The place given is the added atom's, and the trap may lie several Å from it. A cell of twice the area moves HSE06's energy of charge −2 by +0.16 eV, so the values aren't converged to better than that.", "HSE06": 2.12, "HISS": 2.57, "TASK": 1.62, "r²SCAN": 1.67}], "agreement": {"margin": 0.05, "HISS against HSE06": {"on_each_member's_sign": {"agree": 5, "disagree": 0}, "on_each_pair's_order": {"agree": 9, "disagree": 0, "too_close_to_tell": 1}, "mean_difference": 0.416, "mean_absolute_difference_as_percent_of_the_mean_size": 22.0, "mean_absolute_difference_in_changes_between_members_as_percent_of_their_mean_size": 4.2}, "TASK against HSE06": {"on_each_member's_sign": {"agree": 5, "disagree": 0}, "on_each_pair's_order": {"agree": 8, "disagree": 0, "too_close_to_tell": 2}, "mean_difference": -0.776, "mean_absolute_difference_as_percent_of_the_mean_size": 41.0, "mean_absolute_difference_in_changes_between_members_as_percent_of_their_mean_size": 35.6}, "r²SCAN against HSE06": {"on_each_member's_sign": {"agree": 5, "disagree": 0}, "on_each_pair's_order": {"agree": 9, "disagree": 0, "too_close_to_tell": 1}, "mean_difference": -0.51, "mean_absolute_difference_as_percent_of_the_mean_size": 26.9, "mean_absolute_difference_in_changes_between_members_as_percent_of_their_mean_size": 17.5}}}, {"quantity": "the level 0/−1, in eV over the valence edge of Al₀.₂₅Ga₀.₇₅N", "methods_and_checks": ["Plane-wave PAW DFT, with waves that fade out about a cutoff of 510 eV and end at 561, the one k-point (¼, ¼, ¼) and 0.01 eV of Gaussian smearing. The meta-GGA r²SCAN and the screened hybrid HSE06 each relaxed all the atoms, at a fixed lattice. Each cell is a periodic stack of 200 to 350 atoms or so, and a charge's images are corrected for in a model of layered dielectrics. Each charge has the lowest form that a search found near that site with the charge kept at the defect. Where a level lies outside the stack's gap, one of its charges is only metastable, and may lie several eV over a form that gives its carrier to the bands. A layer's band edges are calculated apart, in the same functional on a k-mesh, and lined up by the potential at its inner atoms. They are the bulk material's, and lack a thin layer's confinement, though a monolayer's are those of the lone sheet. A crystal's have r²SCAN's shift from spin–orbit coupling, which nothing else has, and a glass's lie in the tails of its bands. Against 10 measured levels of dangling bonds at Si and SiC under SiO₂, HSE06 was 0.58 eV off on average (28% of the gap). That failed our check, as it did no better between like cases than predicting no change. On Si its +1/0 levels were on average 0.31 eV too low (28%), and its 0/−1 levels 0.13 eV too high (12%). On SiC those of a C adatom over a second-layer C, which may not be the measured centre, were 2.01 eV too high (62%). On the hollow site, which was tried afterwards, its +1/0 level was 0.43 eV too low (13%), and its 0/−1 level 0.92 eV too high (28%). Against 46 measured levels of main-group defects in bulk crystals, placed in the middle of such stacks' channels, HSE06 gave a value for 43, and was 0.13 eV off on average (7% of the gap). That missed our marks, but beat predicting no change between like cases. Against 24 measured levels of transition metals placed likewise, HSE06 was 0.18 eV off on average (13% of the gap). That passed our check. Against 9 measured levels in insulators, which are less surely assigned, HSE06 gave a value for 7, and was 0.54 eV off on average (8% of the insulator's calculated gap), mostly too low. That missed our marks, but beat predicting no change between like cases. Against 36 measured valence offsets at insulators, HSE06 was 0.73 eV off on average (36% of their size), mostly too low. That missed our marks, but beat predicting no change between like cases. HSE06's isotropic hyperfine couplings were a median of 22% from 9 measured ones. That missed our marks, but beat predicting no change between like cases."], "members": [{"member": "in charge 0, 0.5 Å into the amorphous SiO₂ from interface 2, the N face, (000-1), of Al₀.₂₅Ga₀.₇₅N under SiO₂; in charge −1, 3.6 Å into the amorphous SiO₂ from interface 2, the N face, (000-1), of Al₀.₂₅Ga₀.₇₅N under SiO₂ (started beside O160)", "note": "In HSE06 these two charges are never the lowest together. In HSE06 these atoms have left their sites in the clean stack, by up to 1.7 Å: in charge +2 and −2, Ga157. The energies and levels of such a charge include that rearrangement. In HSE06's charge +2, +1 and 0 the added atom has displaced one of the stack's own, which leaves O160 as the interstitial. The place given is that one's, but the near atoms are centred on the added atom.", "HSE06": 3.72, "HISS": 4.06, "TASK": 2.72, "r²SCAN": 3.02}, {"member": "in charge 0, 0.3 Å into the amorphous SiO₂ from interface 2, the N face, (000-1), of Al₀.₂₅Ga₀.₇₅N under SiO₂; in charge −1, 3.6 Å into the amorphous SiO₂ from interface 2, the N face, (000-1), of Al₀.₂₅Ga₀.₇₅N under SiO₂ (started beside O246)", "note": "In HSE06 these two charges are never the lowest together. In HSE06's charge +2, +1 and 0 the added atom has displaced one of the stack's own, which leaves O170 as the interstitial. The place given is that one's, but the near atoms are centred on the added atom.", "HSE06": 3.28, "HISS": 3.52, "TASK": 2.41, "r²SCAN": 2.57}, {"member": "in charge 0, 0.4 Å into the amorphous SiO₂ from interface 2, the N face, (000-1), of Al₀.₂₅Ga₀.₇₅N under SiO₂; in charge −1, 0.4 Å into the amorphous SiO₂ from interface 2, the N face, (000-1), of Al₀.₂₅Ga₀.₇₅N under SiO₂ (started beside N11)", "note": "In HSE06 these two charges are never the lowest together. In HSE06 these atoms have left their sites in the clean stack, by up to 1.9 Å: in charge +1, Ga157. The energies and levels of such a charge include that rearrangement. A cell of twice the area moves HSE06's energy of charge −2 by +0.15 eV, so the values aren't converged to better than that.", "HSE06": 3.6, "HISS": 4.1, "TASK": 2.81, "r²SCAN": 2.75}, {"member": "in charge 0, 2.4 Å into the Al₀.₂₅Ga₀.₇₅N from interface 2, the N face, (000-1), of Al₀.₂₅Ga₀.₇₅N under SiO₂; in charge −1, 1.7 Å into the Al₀.₂₅Ga₀.₇₅N from interface 2, the N face, (000-1), of Al₀.₂₅Ga₀.₇₅N under SiO₂ (started beside N39)", "note": "In HSE06 these two charges are never the lowest together. In HSE06 these atoms have left their sites in the clean stack, by up to 2.9 Å: in charge +2 and +1, N39. The energies and levels of such a charge include that rearrangement. In HSE06's charge −2 the stack has rebonded well beyond the defect, and an atom over 5 Å away has moved by over 1 Å. Its energy and levels include that rearrangement. In HSE06's charge +2 and +1 the added atom has pushed one of the stack's own over 2 Å away. The place given is the added atom's, and the trap may lie several Å from it. A cell of twice the area moves HSE06's energy of charge −2 by +0.35 eV, so the values aren't converged to better than that. In HSE06 the far atoms' potential fits the model of charge −2 poorly, so its correction is less sure.", "HSE06": 2.99, "HISS": 3.32, "TASK": 2.28, "r²SCAN": 2.19}, {"member": "in charge 0, 5.1 Å into the Al₀.₂₅Ga₀.₇₅N from interface 2, the N face, (000-1), of Al₀.₂₅Ga₀.₇₅N under SiO₂; in charge −1, 4.3 Å into the Al₀.₂₅Ga₀.₇₅N from interface 2, the N face, (000-1), of Al₀.₂₅Ga₀.₇₅N under SiO₂ (started beside N71)", "note": "In HSE06 these two charges are never the lowest together. In HSE06 these atoms have left their sites in the clean stack, by up to 3.0 Å: in charge +2 and +1, N65. The energies and levels of such a charge include that rearrangement. In HSE06's charge +2 and +1 the added atom has pushed one of the stack's own over 2 Å away. The place given is the added atom's, and the trap may lie several Å from it. A cell of twice the area moves HSE06's energy of charge −2 by +0.16 eV, so the values aren't converged to better than that.", "HSE06": 3.26, "HISS": 3.61, "TASK": 2.72, "r²SCAN": 2.49}], "agreement": {"margin": 0.05, "HISS against HSE06": {"on_each_member's_sign": {"agree": 5, "disagree": 0}, "on_each_pair's_order": {"agree": 8, "disagree": 0, "too_close_to_tell": 2}, "mean_difference": 0.352, "mean_absolute_difference_as_percent_of_the_mean_size": 10.4, "mean_absolute_difference_in_changes_between_members_as_percent_of_their_mean_size": 30.0}, "TASK against HSE06": {"on_each_member's_sign": {"agree": 5, "disagree": 0}, "on_each_pair's_order": {"agree": 7, "disagree": 1, "too_close_to_tell": 2}, "mean_difference": -0.782, "mean_absolute_difference_as_percent_of_the_mean_size": 23.2, "mean_absolute_difference_in_changes_between_members_as_percent_of_their_mean_size": 60.0}, "r²SCAN against HSE06": {"on_each_member's_sign": {"agree": 5, "disagree": 0}, "on_each_pair's_order": {"agree": 9, "disagree": 0, "too_close_to_tell": 1}, "mean_difference": -0.766, "mean_absolute_difference_as_percent_of_the_mean_size": 22.7, "mean_absolute_difference_in_changes_between_members_as_percent_of_their_mean_size": 21.7}}}, {"quantity": "the level +2/+1, in eV over the valence edge of Al₀.₂₅Ga₀.₇₅N", "methods_and_checks": ["Plane-wave PAW DFT, with waves that fade out about a cutoff of 510 eV and end at 561, the one k-point (¼, ¼, ¼) and 0.01 eV of Gaussian smearing. The meta-GGA r²SCAN and the screened hybrid HSE06 each relaxed all the atoms, at a fixed lattice. Each cell is a periodic stack of 200 to 350 atoms or so, and a charge's images are corrected for in a model of layered dielectrics. Each charge has the lowest form that a search found near that site with the charge kept at the defect. Where a level lies outside the stack's gap, one of its charges is only metastable, and may lie several eV over a form that gives its carrier to the bands. A layer's band edges are calculated apart, in the same functional on a k-mesh, and lined up by the potential at its inner atoms. They are the bulk material's, and lack a thin layer's confinement, though a monolayer's are those of the lone sheet. A crystal's have r²SCAN's shift from spin–orbit coupling, which nothing else has, and a glass's lie in the tails of its bands. Against 10 measured levels of dangling bonds at Si and SiC under SiO₂, HSE06 was 0.58 eV off on average (28% of the gap). That failed our check, as it did no better between like cases than predicting no change. On Si its +1/0 levels were on average 0.31 eV too low (28%), and its 0/−1 levels 0.13 eV too high (12%). On SiC those of a C adatom over a second-layer C, which may not be the measured centre, were 2.01 eV too high (62%). On the hollow site, which was tried afterwards, its +1/0 level was 0.43 eV too low (13%), and its 0/−1 level 0.92 eV too high (28%). Against 46 measured levels of main-group defects in bulk crystals, placed in the middle of such stacks' channels, HSE06 gave a value for 43, and was 0.13 eV off on average (7% of the gap). That missed our marks, but beat predicting no change between like cases. Against 24 measured levels of transition metals placed likewise, HSE06 was 0.18 eV off on average (13% of the gap). That passed our check. Against 9 measured levels in insulators, which are less surely assigned, HSE06 gave a value for 7, and was 0.54 eV off on average (8% of the insulator's calculated gap), mostly too low. That missed our marks, but beat predicting no change between like cases. Against 36 measured valence offsets at insulators, HSE06 was 0.73 eV off on average (36% of their size), mostly too low. That missed our marks, but beat predicting no change between like cases. HSE06's isotropic hyperfine couplings were a median of 22% from 9 measured ones. That missed our marks, but beat predicting no change between like cases."], "members": [{"member": "in charge +2, 0.4 Å into the amorphous SiO₂ from interface 2, the N face, (000-1), of Al₀.₂₅Ga₀.₇₅N under SiO₂; in charge +1, 0.5 Å into the amorphous SiO₂ from interface 2, the N face, (000-1), of Al₀.₂₅Ga₀.₇₅N under SiO₂ (started beside O160)", "note": "In HSE06 these atoms have left their sites in the clean stack, by up to 1.7 Å: in charge +2 and −2, Ga157. The energies and levels of such a charge include that rearrangement. In HSE06's charge +2, +1 and 0 the added atom has displaced one of the stack's own, which leaves O160 as the interstitial. The place given is that one's, but the near atoms are centred on the added atom.", "HSE06": 0.24, "HISS": 0.41, "TASK": 0.32}, {"member": "in charge +2, 0.3 Å into the amorphous SiO₂ from interface 2, the N face, (000-1), of Al₀.₂₅Ga₀.₇₅N under SiO₂; in charge +1, 0.3 Å into the amorphous SiO₂ from interface 2, the N face, (000-1), of Al₀.₂₅Ga₀.₇₅N under SiO₂ (started beside O246)", "note": "In HSE06's charge +2, +1 and 0 the added atom has displaced one of the stack's own, which leaves O170 as the interstitial. The place given is that one's, but the near atoms are centred on the added atom.", "HSE06": -0.35, "HISS": 0.05, "TASK": -1.34}, {"member": "in charge +2, 3.2 Å into the Al₀.₂₅Ga₀.₇₅N from interface 2, the N face, (000-1), of Al₀.₂₅Ga₀.₇₅N under SiO₂; in charge +1, 3.6 Å into the Al₀.₂₅Ga₀.₇₅N from interface 2, the N face, (000-1), of Al₀.₂₅Ga₀.₇₅N under SiO₂ (started beside N39)", "note": "In HSE06 these two charges are never the lowest together. In HSE06 these atoms have left their sites in the clean stack, by up to 2.9 Å: in charge +2 and +1, N39. The energies and levels of such a charge include that rearrangement. In HSE06's charge −2 the stack has rebonded well beyond the defect, and an atom over 5 Å away has moved by over 1 Å. Its energy and levels include that rearrangement. In HSE06's charge +2 and +1 the added atom has pushed one of the stack's own over 2 Å away. The place given is the added atom's, and the trap may lie several Å from it. A cell of twice the area moves HSE06's energy of charge −2 by +0.35 eV, so the values aren't converged to better than that. In HSE06 the far atoms' potential fits the model of charge −2 poorly, so its correction is less sure.", "HSE06": 1.65, "HISS": 2.06, "TASK": 1.31}, {"member": "in charge +2, 5.7 Å into the Al₀.₂₅Ga₀.₇₅N from interface 2, the N face, (000-1), of Al₀.₂₅Ga₀.₇₅N under SiO₂; in charge +1, 5.7 Å into the Al₀.₂₅Ga₀.₇₅N from interface 2, the N face, (000-1), of Al₀.₂₅Ga₀.₇₅N under SiO₂ (started beside N71)", "note": "In HSE06 these atoms have left their sites in the clean stack, by up to 3.0 Å: in charge +2 and +1, N65. The energies and levels of such a charge include that rearrangement. In HSE06's charge +2 and +1 the added atom has pushed one of the stack's own over 2 Å away. The place given is the added atom's, and the trap may lie several Å from it. A cell of twice the area moves HSE06's energy of charge −2 by +0.16 eV, so the values aren't converged to better than that."}]}, {"quantity": "the formation energy of charge +2, in eV, with atoms exchanged with their elements and the Fermi level at the valence edge of Al₀.₂₅Ga₀.₇₅N"}]}